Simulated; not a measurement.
{"material": "amorphous Co₇₄P₁₈Zr₈", "nominal_atomic_percent": {"Co": 74.0, "P": 18.0, "Zr": 8.0}, "how_its_cells_were_made": "The learned potential PET-OMat-S 1.0 cooled 4 melts of about 100 atoms (starting temperature 1800 to 2200 K) at 20 to 24 K/ps, with its pressure corrected to DFT's, to 45% of their starting temperature, and then to 300 K in a few ps. VASP, in r²SCAN at one k-point, with collinear spin from a ferromagnetic start, then relaxed each glass's atoms and volume at 0 K. So fast a quench leaves more disorder than a real glass has, and the composition may really crystallise or unmix.", "cell": "Number 3 of 4. One cell's values scatter about the glass's.", "atoms_in_the_cell": {"Co": 74, "P": 18, "Zr": 8}, "structure": {"method": "A learned potential's quench, relaxed in r²SCAN by VASP.", "cubic_cell_side_angstrom": 10.545, "positions_angstrom": {"Co": [[1.85, 6.51, 7.84], [9.53, 10.52, 3.41], [3.99, 6.22, 0.91], [9.71, 0.3, 1.01], [2.52, 2.54, 2.97], [1.19, 0.51, 2.56], [5.83, 5.09, 5.43], [7.81, 7.34, 8.77], [8.36, 4.49, 5.63], [9.17, 2.57, 7.08], [9.55, 8.28, 4.43], [5.0, 2.38, 8.13], [9.0, 2.14, 4.58], [5.69, 6.02, 7.9], [7.47, 9.85, 8.25], [3.94, 7.29, 9.27], [8.55, 3.0, 9.28], [6.14, 1.76, 1.7], [0.95, 8.39, 6.6], [8.49, 9.27, 10.22], [5.13, 2.52, 5.55], [0.79, 1.86, 6.85], [7.77, 8.38, 6.39], [0.49, 2.76, 8.93], [1.72, 4.72, 3.93], [1.82, 2.42, 0.58], [6.98, 4.0, 7.78], [1.76, 5.77, 10.07], [7.79, 5.18, 9.79], [7.1, 1.54, 7.94], [3.35, 0.71, 1.63], [3.2, 0.63, 4.4], [3.23, 1.29, 7.13], [2.17, 3.95, 7.45], [5.73, 8.46, 7.92], [0.11, 3.66, 5.49], [10.29, 4.47, 0.21], [1.07, 10.43, 7.97], [5.59, 7.44, 5.75], [6.31, 3.15, 10.12], [9.72, 8.64, 8.08], [4.55, 3.63, 1.65], [0.81, 1.41, 4.62], [5.13, 0.07, 8.9], [6.4, 5.15, 1.16], [6.2, 8.78, 10.25], [8.19, 3.25, 1.06], [7.29, 0.87, 10.25], [7.17, 9.33, 4.25], [3.02, 6.69, 3.14], [2.75, 0.23, 9.66], [2.35, 4.48, 1.59], [3.23, 8.36, 5.29], [1.57, 9.64, 0.85], [6.83, 1.11, 4.12], [7.37, 9.99, 1.76], [7.68, 7.29, 0.99], [0.67, 5.97, 2.14], [3.19, 5.78, 5.62], [9.38, 0.79, 8.89], [2.97, 9.16, 2.86], [9.8, 5.54, 3.99], [4.36, 1.91, 10.41], [3.77, 8.95, 0.4], [9.66, 6.88, 6.26], [1.11, 7.11, 4.5], [3.36, 9.27, 7.79], [1.07, 9.57, 4.41], [1.74, 8.34, 9.33], [5.16, 10.31, 2.93], [0.57, 8.35, 2.51], [2.56, 2.93, 5.32], [5.41, 7.88, 2.03], [4.07, 4.21, 3.97]], "P": [[0.11, 9.79, 9.81], [8.73, 5.32, 1.74], [2.26, 10.21, 6.12], [4.99, 8.52, 4.03], [3.91, 7.22, 7.13], [8.25, 1.54, 2.47], [8.95, 8.55, 2.27], [2.17, 7.45, 1.02], [5.9, 6.63, 10.1], [7.46, 6.18, 6.64], [10.1, 2.23, 0.2], [2.63, 2.37, 8.99], [5.1, 5.72, 2.82], [4.37, 4.2, 6.79], [4.74, 1.98, 3.46], [1.02, 5.54, 6.03], [5.32, 10.51, 0.69], [7.29, 2.45, 5.87]], "Zr": [[4.13, 4.55, 9.51], [5.45, 10.36, 6.12], [6.95, 3.73, 3.44], [10.07, 7.19, 0.03], [10.46, 3.18, 2.71], [9.23, 10.52, 6.1], [7.41, 6.77, 3.76], [9.98, 4.93, 8.08]]}}, "density": {"method": "The volume that VASP's r²SCAN gave after the learned potential's quench.", "known_error": "Against 31 measured amorphous metals it was 3% high on average, and its root-mean-square error in a change was 9%.", "g_per_cm3": 8.0}}